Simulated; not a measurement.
{"formula": "C17H15NO3", "space_group": "P-1", "property": "orbital make-up of the electronic states", "method": {"name": "r²SCAN+rVV10, with Löwdin's projections of the states", "program": "our DFT code", "known_error": "In our tests on 61 crystals, our DFT code and VASP agreed within 0.05 eV on a centre and 1 point on a share nine times in ten, but another choice of orbitals often changes a share by 10 to 60% of itself, and typically moves a centre by 0.1 eV, or by 0.3 for an early metal's d and 0.7 for a metal's p."}, "notes": ["Our DFT code projects the states on free atoms' orbitals, made orthogonal by Löwdin's method, and our own script averages over energy, so counts and shares are approximate.", "A shell's centre is the mean energy of the middle 80% of its filled states, over all its element's atoms, and its marks are the means around their 10% and 90% points. Its count includes its share of the bonds, so a formally empty shell has one too.", "Energies are from the valence-band top, and states are counted down to −12 eV. A shell may have gaps between its marks, so its centre is a mean and needn't be a level. Weight in a distant band can pull a mark far out, and the centre too.", "The shares of the highest filled and the lowest empty state are means over any states that are degenerate with them. Those within 0.3 eV can differ, since a flatter band nearby can outweigh that state.", "The rest of the states lies in shells that aren't named, such as most elements' outer s, or in no orbital, as between the atoms.", "The remaining notes are on the crystal's structure and ground state.", "In a crystal of molecules, the gap in r²SCAN+rVV10 was typically 35 to 45% narrower than by G₀W₀ in our tests."], "caution": "Some of these results are doubtful; see the notes after them.", "values": {"filled_shells": {"C 2p": {"electrons_per_atom": 2.7, "centre_eV": -5.42, "lower_mark_eV": -9.8, "upper_mark_eV": -1.6}, "H 1s": {"electrons_per_atom": 0.7, "centre_eV": -6.11, "lower_mark_eV": -10.3, "upper_mark_eV": -3.5}, "O 2p": {"electrons_per_atom": 4.3, "centre_eV": -4.94, "lower_mark_eV": -8.8, "upper_mark_eV": -2.0}, "N 2p": {"electrons_per_atom": 3.7, "centre_eV": -5.54, "lower_mark_eV": -10.4, "upper_mark_eV": -0.2}}, "shares_within_0.3_eV_of_the_valence_band_top_percent": {"C 2p": 62, "N 2p": 28, "O 2p": 7, "the rest": 2}, "shares_within_0.3_eV_of_the_conduction_band_bottom_percent": {"C 2p": 87, "O 2p": 4, "H 1s": 1, "the rest": 8}, "shares_of_the_highest_filled_state_percent": {"C 2p": 64, "N 2p": 27, "O 2p": 6, "the rest": 2}, "shares_of_the_lowest_empty_state_percent": {"C 2p": 89, "H 1s": 2, "O 2p": 1, "the rest": 9}}, "structure": {"cell": {"a": 7.182, "b": 8.894, "c": 11.422, "alpha": 88.33, "beta": 77.23, "gamma": 68.39}, "sites": [["C", "2i", 0.0403, 0.1692, 0.1869], ["C", "2i", 0.0822, 0.6169, 0.2135], ["C", "2i", 0.1668, 0.0419, 0.0874], ["C", "2i", 0.1235, 0.5817, 0.0901], ["C", "2i", 0.2121, 0.511, 0.2789], ["C", "2i", 0.2447, 1.0008, 0.4678], ["C", "2i", 0.3082, 0.1279, 0.4335], ["C", "2i", 0.3398, 0.3758, 0.4364], ["C", "2i", 0.3003, 0.7226, 0.6991], ["C", "2i", 0.2895, 0.4463, 0.0332], ["C", "2i", 0.3375, 0.8585, 0.3944], ["C", "2i", 0.3784, 0.3741, 0.2221], ["C", "2i", 0.4449, 0.0268, 0.74], ["C", "2i", 0.4192, 0.3411, 0.0997], ["C", "2i", 0.4619, 0.1158, 0.3317], ["C", "2i", 0.4831, 0.2786, 0.3181], ["C", "2i", 0.5084, 0.1558, 0.7079], ["H", "2i", 0.0487, 0.279, 0.742], ["H", "2i", 0.0362, 0.29, 0.1632], ["H", "2i", 0.0958, 0.1412, 0.2694], ["H", "2i", 0.0812, 0.5965, 0.4589], ["H", "2i", 0.0229, 0.661, 0.0373], ["H", "2i", 0.1071, 0.0689, 0.0061], ["H", "2i", 0.1702, 0.9223, 0.1144], ["H", "2i", 0.1266, 0.0132, 0.5485], ["H", "2i", 0.3243, 0.0383, 0.067], ["H", "2i", 0.325, 0.0375, 0.8194], ["H", "2i", 0.2912, 0.7565, 0.4182], ["H", "2i", 0.4177, 0.3962, 0.5022], ["H", "2i", 0.3196, 0.4241, 0.9368], ["H", "2i", 0.4359, 0.2692, 0.7618], ["H", "2i", 0.4501, 0.7638, 0.9439], ["O", "2i", 0.1696, 0.827, 0.7885], ["O", "2i", 0.2257, 0.2748, 0.4942], ["O", "2i", 0.2533, 0.6363, 0.6409], ["N", "2i", 0.2067, 0.5218, 0.4]], "relaxed_in": "r²SCAN+rVV10", "starting_structure": "a measured one from the Crystallography Open Database"}, "ground_state": {"method": "r²SCAN+rVV10", "program": "our DFT code", "energy_above_hull_meV_per_atom": 195, "magnetic_order": "none"}, "notes_on_the_results": {"notes": ["What a shell has below the lowest energy that is counted, as in the 2s bands of N, O and F, is left out, so its count can be short. That limit may run through a band here, so the marks and centres of H 1s and N 2p may depend on it.", "The remaining notes are on the crystal's structure and ground state.", "The crystal's relaxation moved far from the starting structure.", "Its volume ends 5% smaller than in the measured structure from which it began. The calculation leaves out thermal and zero-point expansion."]}, "run_times": {"this_property": ["Our DFT code, r²SCAN+rVV10 single point with density of states (72 atoms, 36 k-points, 315-point k-mesh for the density of states): 13 min on 16 vCPUs (Intel Xeon)."]}}